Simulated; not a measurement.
{"formula": "Li4CrOsO6", "space_group": "C2", "property": "relaxed structure and formation energy", "method": {"name": "r²SCAN+U (U = 1 eV on Cr)", "program": "dft", "known_error": "On oxides and halides with a U in our tests, it missed measured formation enthalpies by 0.03 eV per atom and volumes by 1% on average. Its competing phases and elements may have used any of our builds. Put on one zero, their energies agreed within 0.13 meV per atom in nine of ten, but about one magnetic run in fifty ended in another state."}, "notes": ["A learned potential took the relaxation's first steps, and DFT finished it. No distortion of lower symmetry was looked for, except any that an order of spins or orbitals brings, so the crystal may be unstable against one.", "The values with spin–orbit coupling rest on a further run, with no atom moved and the spins started along c. All the others leave it out.", "The hull is built from a list of measured and predicted phases of these elements, in the same method. Most of those were relaxed by a learned potential and then loosely by DFT, which in a few left the potential's cell as it was.", "The energies of the metals with a U, and of O₂, F₂ and Cl₂, each have a shift that is fitted to measured formation enthalpies.", "A label such as Li1 counts that element's sites, in the structure's order.", "The formation energy is relative to bcc Li, Cr's fitted energy, hcp Os and O₂'s fitted energy.", "Our list of phases has no other structure of this formula, so none was compared.", "Its gap is called direct or indirect in the zone of the magnetic cell, which is twice as large as the crystal's primitive cell and folds its bands.", "With spin–orbit coupling a gap in r²SCAN+U is usually too narrow, so it needn't be nearer the real one than the gap without.", "The magnetic orders were compared without spin–orbit coupling, which is strong on Os, and can change which is lowest.", "r²SCAN+U can choose the wrong magnetic order, or give one to a crystal that really has none."], "caution": "Some of these results are doubtful; see the notes after them.", "values": {"formation_energy_eV_per_atom": -2.065, "energy_above_hull_meV_per_atom": 0, "band_gap_eV": 1.56, "gap_is_direct": false, "least_direct_gap_eV": 1.63, "density_g_per_cm3": 5.75, "volume_Å3_per_atom": 8.81, "magnetic_order": "antiferromagnetic", "kind_of_order_is_decided_in_this_method": true, "net_moment_μB_per_formula_unit": 0.0, "formation_energy_with_spin_orbit_eV_per_atom": -2.066, "band_gap_with_spin_orbit_eV": 1.28, "dimensions_of_bonding": 3, "is_polar": true, "nearest_neighbours_Å": {"Os–O": 1.97, "Cr–O": 1.99, "Li–O": 2.05}, "neighbours": {"Li1, Li2 and Li3": "6 O at 2.05 to 2.17 Å [LiO₆ octahedron, angles 83 to 97°]", "Li4": "6 O (4 at 2.08 and 2 at 2.09 Å) [LiO₆ octahedron, angles 85 to 94°]", "Cr": "6 O (4 at 1.99 and 2 at 2.00 Å) [CrO₆ octahedron, angles 85 to 92°]", "Os": "6 O (4 at 1.97 and 2 at 1.98 Å) [OsO₆ octahedron]", "O1, O2 and O3": "1 Os at 1.97 to 1.98 Å, 1 Cr at 1.99 to 2.00 Å and 4 Li at 2.05 to 2.17 Å"}, "shortest_distances_of_other_pairs_Å": {"Li–Li": 2.78, "Li–Cr": 2.9, "Li–Os": 2.91, "Cr–Os": 2.91}, "lowest_mixture_of_other_formulas": [{"formula": "Li3OsO4", "space_group": "P-1", "share_of_atoms": 0.667, "formation_energy_eV_per_atom": -1.88, "structure_is_from": "our own calculations"}, {"formula": "LiCrO2", "space_group": "R-3m", "share_of_atoms": 0.333, "formation_energy_eV_per_atom": -2.41, "structure_is_from": "the Materials Project"}], "energy_above_that_mixture_meV_per_atom": -8}, "structure": {"cell": {"a": 5.049, "b": 8.726, "c": 5.09, "beta": 109.48}, "sites": [["Li", "2a", 0, 0, 0], ["Li", "2a", 0, 0.3184, 0], ["Li", "2a", 0, 0.6633, 0], ["Li", "2b", 0, 0.16, 0.5], ["Cr", "2b", 0, 0.8272, 0.5], ["Os", "2b", 0, 0.4934, 0.5], ["O", "4c", 0.2292, 0.6591, 0.7344], ["O", "4c", 0.2459, 0.4865, 0.2694], ["O", "4c", 0.2498, 0.8356, 0.2685]], "relaxed_in": "r²SCAN+U (U = 1 eV on Cr)", "before_relaxation": {"source": "a calculated one from the Open Quantum Materials Database", "space_group": "C2", "cell": {"a": 5.081, "b": 8.785, "c": 5.053, "beta": 109.79}, "sites": [["Li", "2a", 0, 0, 0], ["Li", "2a", 0, 0.3192, 0], ["Li", "2a", 0, 0.6612, 0], ["Li", "2b", 0, 0.16, 0.5], ["Cr", "2b", 0, 0.8272, 0.5], ["Os", "2b", 0, 0.493, 0.5], ["O", "4c", 0.2314, 0.6584, 0.7371], ["O", "4c", 0.2441, 0.4872, 0.2658], ["O", "4c", 0.2499, 0.8351, 0.265]]}}, "notes_on_the_results": {"notes": ["Through their 6 O, Li1 to Li3 each share edges with 8 Li, 2 Cr and 2 Os, and corners with 2 Li (Li–O–Li 174°), 2 Cr and 2 Os. Through its 6 O, Li4 shares edges with 6 Li, 3 Cr and 3 Os, and corners with 6 Li (Li–O–Li 174°). Through its 6 O, Cr shares edges with 9 Li and 3 Os, and corners with 6 Li. Through its 6 O, Os shares edges with 9 Li and 3 Cr, and corners with 6 Li.", "The relaxed crystal is itself among the listed phases, one built by analogy with a form of Li₄CrTiO₆.", "Occupations of the d shells' natural orbitals, out of 1 for each spin, with U = 1 eV on Cr: Cr, majority 0.98 × 2, 0.97, 0.32, 0.31 and minority 0.25, 0.24, 0.10 × 3.", "The crystal has moments on Os, which has no U, and in our tests on such compounds the gap in r²SCAN+U was typically a third of HSE06's."]}, "run_times": {"relaxation_and_ground_state": ["The learned potential PET-OMat, first guess at the structure, which DFT may not use (12 atoms): 11 s on 4 vCPUs (AMD EPYC).", "r²SCAN+U single point, 14 runs: from 13 s (12 atoms, 100 k-points, light settings) to 36 s (24 atoms, 48 k-points, spin-polarised, light settings) on 4 vCPUs (Intel Xeon), summing to 5.2 min.", "r²SCAN+U single point, 7 runs (spin-polarised): from 6 s (24 atoms, 48 k-points, light settings) to 21 s (24 atoms, 225 k-points) on 16 vCPUs, summing to 81 s.", "r²SCAN+U relaxation, 3 runs (spin-polarised, 6 steps): from 12 s (12 atoms, 100 k-points) to 18 s (24 atoms, 42 k-points) on 16 vCPUs, summing to 44 s.", "r²SCAN+U single point with band energies, 3 runs (24 atoms, spin-polarised): from 10 s (32 k-points, bands at 12 k-points) to 33 s (225 k-points, bands at 80 k-points) on 16 vCPUs (AMD EPYC), summing to 66 s.", "r²SCAN+U+SOC single point with band energies, 2 runs (24 atoms, 32 k-points): 26 s (with a search for the band edges over many further k-points) and 39 s (bands at 12 k-points) on 16 vCPUs.", "Together these used 90 vCPU-minutes."]}}